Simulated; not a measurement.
{"formula": "Ra3Sc2O5F2", "space_group": "I4/mmm", "property": "refractive index and optical absorption", "method": {"name": "r²SCAN by independent particles, moved to HSE06's gap, without excitons, local fields, phonons or spin–orbit coupling", "program": "dft", "known_error": "In our tests on 54 crystals with direct gaps over 1.2 eV, it missed the refractive index measured below the gap by 3% on average, while Abbe numbers were about a quarter too high, and absorption near the edge was often only half the measured."}, "notes": ["The remaining notes are on the crystal's structure and ground state.", "Nearly all the compounds of Ra from which the hull is built are copies of like elements' compounds, so a missing competing phase is likelier than usual.", "The gap in r²SCAN is typically 20 to 30% too narrow, by our tests."], "caution": "Some of these results are doubtful; see the notes after them.", "structure": {"cell": {"a": 4.199, "c": 22.767}, "sites": [["Ra", "2a", 0, 0, 0], ["Ra", "4e", 0, 0, 0.1754], ["Sc", "4e", 0, 0, 0.4116], ["O", "2b", 0, 0, 0.5], ["O", "8g", 0, 0.5, 0.0995], ["F", "4e", 0, 0, 0.3037]], "relaxed_in": "r²SCAN", "starting_structure": "a guess, made by putting other elements into another crystal's structure, with its cell estimated from like compounds, by learned potentials and a fit to DFT's volumes"}, "values": {"refractive_index_at_long_wavelengths": 1.91, "electronic_permittivity": 3.64, "refractive_index_at_589_nm": 1.94, "refractive_index_at_589_nm_by_polarisation": {"across c": 1.95, "along c": 1.93}, "birefringence_at_long_wavelengths": 0.017, "birefringence_at_589_nm": 0.02, "abbe_number": 39, "onset_of_direct_absorption_at_1_per_μm_eV": 5.16, "onset_above_band_gap_eV": 0.32, "onset_of_direct_absorption_at_10_per_μm_eV": 5.78, "direct_absorption_at_589_nm_per_μm": 0, "efficiency_of_an_ideal_solar_cell_0.5_μm_thick_by_direct_absorption_percent": 0.0}, "ground_state": {"method": "r²SCAN", "program": "dft", "energy_above_hull_meV_per_atom": 0, "magnetic_order": "none"}, "notes_on_the_results": {"notes": ["Every transition is moved up by 0.87 eV, which makes the least direct gap 5.07 eV, as in HSE06. The band gap in HSE06 is 4.84 eV, and without phonons nothing is absorbed between the two.", "The transition across r²SCAN's least direct gap, at Γ, is allowed: its Kane energy 2|p|²/m is 1.95 eV, as a mean over polarisations (2.9 across c and 0.00 along c). That is summed over the 2 transitions within about 0.03 eV of the lowest.", "Some polarisation reaches 1 per μm at 5.11 eV, and at 5.51 eV all of them do, a spread of 0.40 eV. By axis, it is first reached at 5.11 eV across c and 5.51 eV along c.", "Up to 12 eV, the mean ε₂, smoothed by 0.1 eV, has peaks of 4.3 at 7.4 eV and 5.4 at 10.2 eV.", "Spin–orbit coupling, which is left out, narrows the least direct gap by 0.06 eV, and may move the onsets by as much.", "The onsets share the error of HSE06's gap. In our tests on crystals other than halides to which it gave 4 to 6 eV, HSE06 missed 14 measured band gaps by 0.4 eV on average, nearly always too narrow, and 28 edges of absorption by as much, either way."]}, "run_times": {"this_property": ["HSE06 single point with band energies (12 atoms, 25 k-points, bands at 3 k-points): 13 s on 16 vCPUs (Intel Xeon).", "r²SCAN single point with independent-particle optics, 2 runs (12 atoms, 100 k-points): 32 s (1 k-point for the optics, 48 empty bands) and 4.5 min (67 empty bands, k·p interpolation between the k-points) on 4 vCPUs (Intel Xeon).", "Together these used 23 vCPU-minutes."]}}